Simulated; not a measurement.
{"formula": "Sr2ZnSn2OS6", "space_group": "P-42_1m", "property": "the band gap in LAK, TASK, mTASK or HLE17, semilocal stand-ins for a hybrid", "method": {"name": "a meta-GGA made for gaps, starting from the crystal as relaxed in r²SCAN", "program": "VASP 6.6.1", "settings": {"functional": "mTASK"}, "run_in": "mTASK", "in_general": "Each meta-GGA is self-consistent on the ground state's structure and magnetic order, without spin–orbit coupling. Against measured gaps, our mean signed errors for s–p semiconductors and for insulators over 4.5 eV were: TASK +0.1 and −0.5 eV, mTASK +0.4 and +0.5, LAK −0.2 and −2.4, HLE17 −0.3 and −1.7, and r²SCAN −0.6 and −2.5. All were low for oxides with empty d shells, and TASK averaged −0.7 in oxides and fluorides. VASP gives the levels, and our own scripts find the band edges. Any check in GPAW calls Libxc through a wrapper of our own for LAK and HLE17, and makes some of its PAW files afresh."}, "structure": {"cell": {"a": 9.702, "c": 6.367}, "sites": [["Sr", "4e", 0.1569, 0.6569, 0.4906], ["Zn", "2a", 0, 0, 0], ["Sn", "4e", 0.3669, 0.8669, 0.931], ["O", "2c", 0, 0.5, 0.2094], ["S", "4e", 0.3662, 0.8662, 0.2978], ["S", "8f", 0.0631, 0.1635, 0.2489]], "relaxed_in": "r²SCAN", "starting_structure": "a measured one from the Crystallography Open Database"}, "values": {"band_gap_in_mTASK_in_eV": 3.44, "excess_of_the_least_direct_gap_over_the_band_gap_in_mTASK_in_eV": 0.01}, "notes_on_the_results": {"notes": ["Band gap in mTASK, by VASP, on the structure that r²SCAN gave: 3.44 eV, indirect, from M to Γ. The least direct gap is 3.45 eV, at Γ.", "Band gap in r²SCAN itself, by our DFT code in the ground state: 2.47 eV, indirect, from M to Γ."]}, "run_times": {"this_calculation": ["VASP, mTASK ground state and band-edge search (24 atoms, 16 k-points): 14 min on 16 vCPUs (AMD EPYC)."]}}